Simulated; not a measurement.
{"material": "amorphous Sn₆₂Al₃₈ oxide", "nominal_atomic_percent": {"Al": 13.52, "O": 64.41, "Sn": 22.06}, "how_its_cells_were_made": "The learned potential PET-MAD-S 1.6 cooled 6 melts of about 103 atoms (starting temperature 3300 to 3800 K) at 73 to 83 K/ps, with its pressure corrected to DFT's, to 45% of their starting temperature, and then to 300 K in a few ps. VASP, in r²SCAN+rVV10 without spin, then relaxed each glass's atoms and volume at 0 K. Springs kept the hot anions from pairing. So fast a quench leaves more disorder than a real glass has, and the composition may really crystallise or unmix.", "cell": "Number 4 of 6. One cell's values scatter about the glass's.", "atoms_in_the_cell": {"Al": 14, "O": 65, "Sn": 22}, "structure": {"method": "A learned potential's quench, last relaxed in r²SCAN+rVV10 by our DFT code.", "cubic_cell_side_angstrom": 10.6, "positions_angstrom": {"Al": [[6.91, 4.19, 10.34], [2.71, 9.29, 10.44], [9.83, 1.19, 7.13], [6.3, 7.73, 9.41], [1.45, 7.0, 9.62], [1.61, 7.65, 2.22], [1.08, 2.73, 5.47], [2.23, 3.91, 10.5], [8.54, 9.36, 5.91], [5.02, 9.68, 0.97], [9.54, 4.4, 7.27], [10.37, 9.66, 9.06], [3.16, 9.01, 5.13], [9.76, 9.41, 3.23]], "O": [[3.31, 10.0, 1.45], [2.87, 2.01, 2.89], [0.56, 3.13, 3.88], [5.56, 9.35, 2.9], [1.98, 5.49, 5.32], [8.94, 3.82, 2.84], [3.6, 1.32, 8.13], [9.92, 8.65, 4.87], [8.54, 0.02, 4.19], [8.33, 0.35, 6.74], [6.2, 5.7, 4.88], [7.13, 8.52, 5.34], [6.36, 1.44, 8.74], [2.15, 8.76, 3.51], [10.56, 1.4, 5.54], [2.43, 7.61, 0.63], [6.49, 5.62, 0.53], [8.35, 1.37, 1.96], [6.29, 0.28, 0.89], [9.41, 8.86, 7.53], [6.14, 4.15, 8.74], [7.64, 6.6, 2.99], [8.93, 2.67, 7.57], [5.53, 1.65, 3.25], [6.5, 9.21, 8.53], [9.69, 5.66, 1.18], [7.88, 2.65, 4.77], [5.76, 2.92, 0.42], [0.82, 3.53, 1.25], [3.26, 4.0, 8.86], [9.14, 0.13, 9.74], [1.86, 6.02, 2.84], [4.2, 5.7, 6.71], [1.22, 10.29, 10.34], [8.34, 3.14, 10.46], [2.31, 8.47, 8.92], [3.2, 2.23, 0.06], [5.6, 8.1, 0.52], [4.7, 6.56, 2.62], [4.1, 9.16, 6.78], [2.78, 2.83, 5.91], [0.23, 0.28, 2.95], [10.51, 8.08, 2.17], [10.04, 6.21, 6.96], [0.91, 2.94, 9.43], [5.58, 3.27, 6.35], [8.07, 4.73, 6.3], [9.96, 5.78, 4.27], [4.32, 3.91, 3.75], [1.91, 6.23, 8.01], [0.57, 3.78, 6.81], [5.6, 0.76, 6.13], [7.01, 6.7, 7.98], [4.22, 7.57, 4.82], [1.22, 5.38, 10.24], [3.59, 4.59, 0.94], [1.94, 8.15, 6.11], [7.99, 7.61, 10.14], [4.23, 10.03, 9.86], [0.54, 0.39, 7.99], [4.64, 6.85, 9.19], [8.28, 9.16, 2.19], [10.51, 7.89, 9.62], [3.21, 0.18, 4.73], [9.15, 5.07, 8.92]], "Sn": [[10.12, 4.18, 10.41], [8.98, 7.12, 8.42], [3.58, 5.75, 4.09], [0.22, 4.76, 2.74], [4.62, 6.34, 0.65], [4.35, 2.88, 1.92], [7.78, 1.18, 10.54], [8.64, 7.35, 1.39], [9.47, 1.88, 3.66], [2.47, 4.56, 7.11], [5.11, 10.4, 7.98], [4.38, 1.99, 4.96], [6.1, 7.63, 3.93], [7.99, 4.9, 4.25], [6.99, 0.14, 2.86], [0.42, 7.05, 5.48], [7.19, 2.02, 6.6], [4.75, 2.69, 9.18], [2.22, 0.15, 2.94], [1.88, 1.23, 9.27], [6.16, 5.21, 6.93], [3.43, 7.48, 7.59]]}}, "density": {"method": "The volume that VASP's r²SCAN+rVV10 gave after the learned potential's quench.", "known_error": "It was 4% from the measured density (root mean square) in 45 oxide glasses and dense films.", "g_per_cm3": 5.62}, "thermal_conductivity": {"method": "Calculated by the harmonic theory of Allen and Feldman, in r²SCAN+rVV10 without spin, by our plane-wave PAW DFT code. That relaxed the cell's atoms again at its volume, to 0.003 eV/Å, and found its force constants by perturbation theory, at 500 eV and Γ. They were interpolated to 4×4×4 wavevectors, with the long-ranged forces of the Born charges. A mode's diffusivity sums its couplings to the others by the heat flux, and we gave that sum's delta function a Gaussian's standard deviation of 1.3 meV, which is four spacings of the lower half of the modes. The modes have Bose–Einstein statistics, and the structure is frozen at every temperature. Anharmonicity, the long free paths of sound waves, any electrons' heat and a film's interfaces are left out.", "known_error": "It usually reads low, and it failed its check on films. For about 55 bulk oxide glasses at room temperature, it gave a median 0.8 of the measured value, and 0.65 to 1.1 for eight in ten. About a quarter of those were measured as diffusivities, which we multiplied by our own heat capacities. For 19 oxide and nitride films the median was 0.8 too, but that range was 0.5 to 1.6, and it predicted the changes between one laboratory's films no better than assuming none. In–Zn and In–Ga–Zn oxides read 0.45 to 0.75, and no oxide of Hf or Zr could be checked. Other temperatures are nearly unchecked, and the cold values can be much lower still, as Si₃N₄'s was at 100 K.", "at_300_k_w_per_m_k": 0.862, "along_x_y_and_z_at_300_k_w_per_m_k": [0.863, 0.889, 0.836], "by_temperature_w_per_m_k": {"100 K": 0.413, "150 K": 0.581, "200 K": 0.706, "250 K": 0.797, "300 K": 0.862, "400 K": 0.945, "500 K": 0.992, "600 K": 1.02}}, "dielectric_response": {"method": "Perturbation theory in r²SCAN+rVV10 by our DFT code, on a shifted 2×2×2 mesh, with the ions' part from the harmonic modes at Γ. One soft mode can dominate that part in a cell.", "known_error": "These weren't themselves checked against measurements. In 356 oxide cells both constants were a median 2% above those of a method in VASP, whose static constant erred by about 25% against measured oxides. That one was 1.6 to 1.8 times too high for five of nine films with much La or Zr, and only 0.4 to 0.6 of the four highest measured constants, those of Nb₂O₅, SrTa₂O₆, LaLuO₃ and a bismuth borate.", "electronic_dielectric_constant": 3.85, "static_dielectric_constant": 12.9, "mean_born_charges_e": {"Al": 2.91, "O": -2.01, "Sn": 4.09}}, "run_times": ["r²SCAN+rVV10 relaxation, perturbation theory with a field and Allen–Feldman sums in our DFT code (101 atoms): 504 s on 16 vCPUs (AMD EPYC)."]}